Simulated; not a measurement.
{"formula": "SrTiO3", "space_group": "Pm-3m", "property": "point defect", "of": {"defect": "interstitial O"}, "method": {"name": "HSE06 supercell at one k-point, with the atoms relaxed from where r²SCAN left them after a search in PBEsol, and corrected for its size, with r²SCAN's changes of energy in a larger supercell of 130 atoms", "program": "VASP 6.6.1, with our DFT code for the band gap and the permittivities, and pydefect 0.10.1 for the correction", "known_error": "This sort of defect wasn't checked systematically, but donors' levels deeper than 0.1 eV were 0.3 eV from measured ones on average, and anion vacancies' 0.5 eV; those tests had no larger supercell and no relaxation in the hybrid."}, "notes": ["Charges from 0 to −2 were calculated, in a supercell of 60 atoms whose images lie 9.6 Å apart. There, at one mean-value k-point, away from Γ, VASP relaxed nine defect structures with PBEsol, and then, with r²SCAN, the best at each charge that the defect held. A relaxation stops, often at its first step in the second functional, once it is predicted to gain under 4 meV more in the first or 8 meV in the second, and that gain is counted. One that runs out of steps may have up to 50 meV left. The size correction (after Kumagai and Oba) uses a static permittivity taken as over 200. In our DFT code's perturbation theory with r²SCAN a polar vibration is imaginary, at 87i cm⁻¹, so the crystal has no static permittivity of its own, and that vibration is taken as real and very soft.", "Each charge's spin was chosen in PBEsol, at a k-point that splits degenerate levels, so a higher one may be the true one. Only its likeliest places were calculated, so a lower one may have been missed. Only the nearest neighbours are listed, so longer bonds may be left out.", "In such a compound of Ti, HSE06's gap may be too wide as well as too narrow, and the levels' depths err with it.", "The remaining notes are on the crystal's structure and ground state.", "The gap in r²SCAN is typically 20 to 30% too narrow, by our tests."], "caution": "Some of these results are doubtful; see the notes after them.", "structure": {"cell": {"a": 3.907}, "sites": [["Sr", "1a", 0, 0, 0], ["Ti", "1b", 0.5, 0.5, 0.5], ["O", "3c", 0, 0.5, 0.5]], "relaxed_in": "r²SCAN", "starting_structure": "a measured one from the Crystallography Open Database"}, "values": {"host_band_gap_eV": 3.34, "stable_charges": [0, -2], "further_charges_may_be_stable": true, "transition_levels": [{"charges": "0/-2", "above_valence_band_eV": 2.21, "below_conduction_band_eV": 1.13}]}, "ground_state": {"method": "r²SCAN", "program": "our DFT code", "energy_above_hull_meV_per_atom": 0, "magnetic_order": "none"}, "notes_on_the_results": {"notes": ["The perfect crystal gains by a distortion that a defect or a carrier set off in another calculation, so it is probably unstable at 0 K, and these numbers are for the undistorted form.", "VASP then relaxed the perfect cell and four of the defect's structures in HSE06, on the same lattice. The perfect cell's atoms hardly moved. The valence-band top is the perfect cell's highest level, moved by r²SCAN's step from its k-point to the true top, and the gap of 3.3 eV is HSE06's by our DFT code.", "With r²SCAN, VASP also relaxed the states that are stable or nearly so in a larger supercell, of 130 atoms whose images lie 12.4 Å apart, and corrected them likewise. That changed their energies by −0.03 eV at 0, −0.05 eV at −1 and +0.04 eV at −2. HSE06 wasn't run in that cell, and its energies at those charges are given the same changes.", "As the Fermi level rises through the gap, the defect's charge goes from 0 to −2. (0/−2) lies 2.21 eV above the valence-band top and 1.13 eV below the conduction-band bottom. It takes more than one electron at once (negative U), and there the charge −1 lies 0.46 eV higher. No positive state was found to be stable in the gap.", "Counting from the valence-band top, the study from r²SCAN's energies, in the same gap, has (0/−2) at 2.13 eV.", "At a charge of −2, it has 2 Ti at 1.94 Å, 1 O at 2.16 Å and 2 Sr at 2.36 Å, and one O atom has moved 1.1 Å away from it. At a charge of 0, it has 1 O at 1.41 Å.", "The defect's own relaxation in HSE06 gained 0.04 eV at 0, 0.03 eV at −1 and 0.04 eV at −2.", "The following capture's numbers are only for information, and aren't settled, since one of its two states isn't counted as stable. At a charge of −2 the defect can capture a hole from the valence-band top, which frees 1.75 eV. The atoms then move, by 2.3 amu^½ Å in mass-weighted distance, and give 1.47 eV to phonons, so the emission peaks at 0.28 eV. Of that relaxation, 0.34 eV is the correction for the cell's size, mostly for the ions' polarisation beyond it. The motion and its forces are only those within the cell. By the forces that set off that motion, the phonons' mean energy is 53 meV, and so the Huang–Rhys factor is 28. That makes the band 0.65 eV wide at half its height in the cold, and 0.75 eV at 300 K. The two states' parabolas cross 0.01 eV up, which is the classical barrier to capture without light. Any error in HSE06's gap passes into these energies. This capture is at the level (−1/−2), 1.75 eV above the valence-band top and 1.59 eV below the conduction-band bottom. That isn't among the levels above, since the state at a charge of −1 misses being stable by 0.46 eV where it comes nearest. In that state, with one unpaired electron and 93% of the atoms' spin on two O, it has 1 O at 1.87 Å and 2 Ti at 2.02 Å, and one O atom has moved 0.9 Å away from it.", "No run was made at a positive charge, since the search stops where PBEsol shows no level of the defect's own for more holes, so such a state isn't ruled out."]}, "run_times": {"this_property": ["Our DFT code, r²SCAN single point (5 atoms, 128 k-points): 6 s on 4 vCPUs (Intel Xeon Platinum 8259CL).", "Our DFT code, HSE06 single point (5 atoms, 128 k-points): 5 s on 16 vCPUs (AMD EPYC).", "Our DFT code, r²SCAN single point with band energies (5 atoms, 500 k-points, bands at 4 k-points): 4 s on 4 vCPUs (AMD EPYC).", "Our DFT code, r²SCAN DFPT Γ-point phonons, permittivity and Born charges with their ground state (5 atoms, 256 k-points, 256-point k-mesh for the density and further k-points of its own for the field's response): 16 s on 4 vCPUs (Intel Xeon 6975P-C).", "pydefect, finite-size charge corrections, 20 runs: 2 to 3 s each on 4 vCPUs, summing to 45 s.", "Its runs, timed or not, include those on the perfect crystal, and the semilocal search for the defect's structures."]}}